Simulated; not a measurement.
{"series": "CoCl* → Co* + Cl* on CoSi₂(111)", "what_changes": "the layer that covers the face", "about": "These values are gathered from the members' own records, and the series may have further members that aren't given here. A pair of members is compared in the methods that have both. The methods disagree on it if two put it in opposite orders, each by more than any stated margin, and it's otherwise too close to tell if one is within that margin. Signs are counted likewise. A percentage is null where the mean size is within the margin. Agreement between methods doesn't show that they're right.", "quantities": [{"quantity": "the top above the reactants, in eV", "methods_and_checks": ["Plane-wave PAW DFT. rev-vdW-DF2 made the structures and vibrations, from starts that learned potentials proposed, and r²SCAN+rVV10, optB88-vdW and RPBE are single points on those structures. optB88-vdW is close kin to rev-vdW-DF2, so their agreement shows little. RPBE has no dispersion, so it binds large fragments too weakly, to the slab and to each other. A star marks what is adsorbed. Energies are electronic, with no zero-point energy unless they say so. PET-MAD ran with D3 dispersion. A covered cell keeps its whole layer, and no barrier to getting through that is counted. Against 15 barriers of small molecules on Ru, Rh, Ir and NiAl, derived from measurements (three are those of functionals that match molecular beams, one of them RPBE), the mean absolute error was 0.41 eV (46% of the mean size) in rev-vdW-DF2, 0.50 (55%) in r²SCAN+rVV10, 0.35 (39%) in optB88-vdW and 0.16 (18%) in RPBE. On average rev-vdW-DF2 put the 7 from the gas 0.56 eV (77%) too low, the 5 splittings on the surface 0.29 eV (31%) too low and the 3 recombinations 0.28 eV (22%) too high. In rev-vdW-DF2, 29 differences between them of over 0.2 eV (0.87 on average) were 58% off, and 86% had the right sign. So rev-vdW-DF2 missed our pass mark (0.2 eV and 25%, with differences under 50% off and 85% right in sign). RPBE met it. Trends between faces are barely tested. No measured case had a halogen, a precursor or a large ligand, or was on Mo or a silicide. That check is of clean faces. Among spectators only two values were checked, water's binding among O on Ru and CO's barrier to burning among O on Rh (with 0.44 of a layer, against the measured 0.5), and the mean absolute error was 0.18 eV (20% of the mean size) in rev-vdW-DF2, 0.33 (37%) in r²SCAN+rVV10, 0.18 (21%) in optB88-vdW and 0.27 (30%) in RPBE. These are too few for a pass."], "members": [{"member": "none", "r²SCAN+rVV10": 0.17, "optB88-vdW": 0.46, "RPBE": 0.52}, {"member": "Co*, 3 in the cell, or 2.7 a nm²", "note": "Its own record lists doubts.", "rev-vdW-DF2": 0.12, "r²SCAN+rVV10": 0.06, "optB88-vdW": 0.1, "RPBE": 0.03}, {"member": "Si*, 18 in the cell, or 16.1 a nm²", "rev-vdW-DF2": 0.35, "r²SCAN+rVV10": 0.36, "optB88-vdW": 0.42, "RPBE": 0.37}]}]}